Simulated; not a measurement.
{"fragment": "Ir(CH2CHCH2)3", "formula": "IrC9H15", "face": "IrSi(011)", "about": "Part of a network of reactions for the thermal atomic layer deposition of IrSi on itself. The slab was cut from the crystal at rev-vdW-DF2's lattice (a = 5.556, b = 3.295, c = 6.265 Å), and is 7.4 Å thick, with its lowest 50% of atoms held and Si outermost. In rev-vdW-DF2 it had the lowest surface energy, by only 1 to 3%, of 38 endings of 9 low-index faces that aren't polar, each in its smallest cell, at chemical potentials midway between those of the film's equilibria with its two neighbouring solids. In rev-vdW-DF2's tests of this slab with Cl, CO and an adatom, a finer k-mesh than the energies' moved an energy of adsorption by up to 0.03 eV (1.6%), and more held layers by 0.07 eV (4.1%), where the percentages are of those energies' mean size.", "method": "Plane-wave PAW DFT. rev-vdW-DF2 made the structures and vibrations, from starts that learned potentials proposed, and r²SCAN+rVV10, optB88-vdW and RPBE are single points on those structures. optB88-vdW is close kin to rev-vdW-DF2, so their agreement shows little, and RPBE has no dispersion, so it binds large fragments too weakly. A star marks what is adsorbed. Each fragment is alone in its cell on a clean face, where a film that grows is crowded and rough. Energies are electronic, with no zero-point energy unless they say so. The slab is Ir48Si48, with its lowest 48 atoms held, in a cell of 1.57 nm² by 27.5 Å, with a dipole correction. Its k-mesh is 2×2 shifted for structures and 2×2 shifted for energies, which are extrapolated from a Gaussian smearing of 0.2 eV. Each energy had a search for lower electronic states. rev-vdW-DF2's also tested for a magnet, and the other methods have spin only where it found one. Free molecules and solids were relaxed in rev-vdW-DF2 too, in cells and meshes of their own, and each method has one cutoff for them and the slab. Atoms count as bonded within 1.22 times the sum of their covalent radii plus 0.1 Å, and hollows of different stacking aren't told apart. Wavenumbers are with the slab held still, so by the reduced mass the stretch of a bond to one of its atoms is too low, by up to about half where that atom is much the lighter.", "search": "The learned potential PET-MAD relaxed 112 starts, which were made by bringing the free molecule down onto the face, so a form that lies behind a barrier isn't among them. It then tried 96 changes to the lowest. Another learned potential relaxed 144 more starts. DFT relaxed 4 of the proposed structures.", "known_errors": ["Against 9 binding energies of H, O and small molecules on Ru, Rh and Ir, derived from measurements, the mean absolute error was 0.33 eV (29% of the mean size) in rev-vdW-DF2, 0.49 (43%) in r²SCAN+rVV10, 0.33 (29%) in optB88-vdW and 0.29 (25%) in RPBE. In rev-vdW-DF2, all of them were too strong. RPBE's error is mostly that of NH₃ and two alkanes, which it binds too weakly or not at all. In rev-vdW-DF2, 7 differences between them of over 0.2 eV (0.61 on average) were 25% off, and 100% had the right sign. So rev-vdW-DF2 missed our pass mark (0.2 eV and 25%, with differences under 50% off and 85% right in sign). Trends between faces are barely tested. No measured case had a halogen, a precursor or a large ligand, or was on Mo or a compound.", "In all 26 whole reactions that were checked against tabulated enthalpies (of metal halides, carbonyls and RuO₄), all four methods put the way from the gaseous precursor to the film too far uphill, by a mean 1.6 to 1.9 eV a molecule (47% to 57% of the mean size). Their spread doesn't show this error, and how it's shared among the steps is unknown.", "A random 75 early fragments were searched again, about three times as hard and from another seed. In rev-vdW-DF2 that found a state over 0.1 eV lower (3% of a mean formation energy) in 6 of them, by at most 0.8 eV. The larger ones among them had had about 50 to 65 starts on PET-MAD, where later ones have 112."], "adsorption_energy_eV": {"reaction": "Ir(CH2CHCH2)3(g) → Ir(CH2CHCH2)3*", "rev-vdW-DF2": -2.29, "r²SCAN+rVV10": -2.62, "optB88-vdW": -2.4, "RPBE": -0.66, "range": "1.96 eV, 98% of their mean size (0.33 eV without RPBE)", "signs": "agree"}, "formation_energy_eV": {"reaction": "Ir(solid) + 9 CH4(g) → Ir(CH2CHCH2)3* + 10.5 H2(g)", "rev-vdW-DF2": 8.47, "r²SCAN+rVV10": 9.2, "optB88-vdW": 8.29, "RPBE": 11.09, "range": "2.80 eV, 30% of their mean size (0.91 eV without RPBE)", "signs": "agree"}, "desorption": {"about": "Whole, by detailed balance with an ideal gas, assuming that every collision sticks with no barrier, on 15 sites a nm². It may react sooner. The adsorbate's atoms vibrate harmonically on a rigid slab, with imaginary modes and those under 50 cm⁻¹ raised to that, which understates the entropy of what is loosely bound.", "°C": [200, 300, 400], "rev-vdW-DF2_zero_point_change_on_adsorbing_eV": 0.03, "free_energy_of_adsorption_at_10_Pa_eV": {"rev-vdW-DF2": [-0.79, -0.49, -0.19], "r²SCAN+rVV10": [-1.13, -0.83, -0.53], "optB88-vdW": [-0.9, -0.6, -0.3]}, "log10_rate_constant_per_s": {"rev-vdW-DF2": [-4.8, -0.7, 2.1], "r²SCAN+rVV10": [-8.4, -3.7, -0.4], "optB88-vdW": [-5.9, -1.6, 1.3], "range": [3.6, 3.0, 2.5]}, "unbound_at_this_structure_or_too_weakly_bound_for_a_rate_in": ["RPBE"]}, "in_rev-vdW-DF2": {"bonded": "Ir to 1 Si; C to 1 Si", "bonds_to_the_slab_Å": {"Ir1–Si(s)": [2.47], "C18–Si(s)": [1.91]}, "own_bonds_Å": {"Ir1–C2": 2.2, "Ir1–C5": 2.14, "C2–C5": 1.42, "Ir1–C7": 2.19, "C5–C7": 1.44, "Ir1–C10": 2.22, "Ir1–C13": 2.17, "C10–C13": 1.42, "Ir1–C15": 2.26, "C13–C15": 1.43, "Ir1–C21": 2.3, "C18–C21": 1.51, "Ir1–C23": 2.2, "C21–C23": 1.41}, "bader_charge_e": -0.57, "bader_charges_e": {"Ir1": 0.33, "C2": -0.11, "C5": -0.08, "C7": -0.12, "C10": -0.12, "C13": -0.07, "C15": -0.1, "C18": -0.62, "C21": -0.07, "C23": -0.1}, "work_function_eV": {"clean": 4.95, "with_it": 4.1}, "largest_move_of_a_slab_atom_Å": 0.32, "wavenumbers_cm-1": "31 49 60 88 110 134 144 186 199 206 224 279 315 317 336 362 379 391 396 412 460 574 594 606 687 771 779 795 815 829 873 893 905 909 914 935 944 951 957 966 970 1002 1008 1035 1109 1146 1157 1166 1204 1211 1233 1359 1363 1370 1388 1426 1449 1453 1464 1472 2900 2920 2983 2987 3006 3008 3034 3040 3060 3061 3074 3085 3088 3096 3126", "poses_and_their_eV_above_it_on_the_structures_mesh": [["Ir to 1 Si; C to 1 Si", 0.0], ["C to 1 Si (×2)", 0.53], ["C to 1 Si (×2)", 0.74]], "structure_Å": "Ir1 0.00 0.00 2.79; C2 1.91 -1.09 2.72; H3 2.11 -1.43 1.70; H4 2.75 -0.60 3.22; C5 0.95 -1.78 3.51; H6 1.02 -1.84 4.60; C7 -0.21 -2.18 2.77; H8 -1.08 -2.60 3.31; H9 -0.06 -2.61 1.78; C10 -1.76 1.34 2.63; H11 -1.55 2.23 3.24; H12 -2.20 1.54 1.65; C13 -2.10 0.13 3.29; H14 -2.72 -0.62 2.80; C15 -1.44 -0.11 4.53; H16 -1.24 0.72 5.20; H17 -1.54 -1.08 5.01; C18 0.94 3.18 2.08; H19 -0.07 3.50 2.39; H20 1.64 3.95 2.45; C21 1.35 1.86 2.70; H22 2.29 1.48 2.30; C23 1.02 1.50 4.03; H24 1.74 0.96 4.65; H25 0.32 2.14 4.58; Si(s) -0.13 -0.11 0.32; Si(s) 1.08 3.18 0.18"}, "run_times": ["a search for a fragment's poses with the learned potential PET-MAD (121 atoms): 1,123 s on 16 vCPUs (AMD EPYC).", "relaxations with a learned potential, and not DFT (121 atoms): 30 s on one shared H100.", "rev-vdW-DF2 relaxation of a slab, 5 runs (96 to 121 atoms): 55 to 2,110 s each on 16 vCPUs (AMD EPYC, Intel Xeon).", "rev-vdW-DF2 single point on a slab, with a search for lower electronic states, 3 runs (96 to 121 atoms): 26 to 309 s each on 16 vCPUs (AMD EPYC).", "r²SCAN+rVV10 single point on a slab, with a search for lower electronic states, 2 runs (96 to 121 atoms): 141 to 161 s each on 16 vCPUs (AMD EPYC).", "optB88-vdW single point on a slab, with a search for lower electronic states, 2 runs (96 to 121 atoms): 31 to 124 s each on 16 vCPUs (AMD EPYC, Intel Xeon).", "RPBE single point on a slab, with a search for lower electronic states, 2 runs (96 to 121 atoms): 26 to 37 s each on 16 vCPUs (AMD EPYC).", "rev-vdW-DF2 force constants of an adsorbate by finite differences in the DFT code, 5 runs (121 atoms): 600 to 2,031 s each on 16 vCPUs (AMD EPYC, Intel Xeon)."]}